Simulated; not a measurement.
{"formula": "Ag2HgNpO6", "space_group": "P-1", "property": "relaxed structure and formation energy", "method": {"name": "r²SCAN", "program": "dft", "known_error": "On compounds of Pa to Cm in our tests, with or without rVV10, it missed over 50 measured formation enthalpies by 0.07 to 0.08 eV per atom and 147 volumes by 2.2% on average."}, "notes": ["A learned potential took the relaxation's first steps, and DFT finished it. No distortion of lower symmetry was looked for, except any that an order of spins or orbitals brings, so the crystal may be unstable against one.", "The values with spin–orbit coupling rest on a further run, with no atom moved and the spins started along c. All the others leave it out. With Pa to Cm we haven't tested the coupling's effect on the formation energy against measurement, and it can differ much between functionals and between programs.", "The hull is built from a list of measured and predicted phases of these elements, in the same method. Most of those were relaxed by a learned potential and then loosely by DFT, which in a few left the potential's cell as it was.", "In our tests the cohesive energies of 22 transition metals missed by 0.4 eV per atom on average, and a compound carries its elements' errors in proportion.", "In our tests the cohesive energies of Th to Cm missed by up to 1 eV per atom.", "A label such as O1 counts that element's sites, in the structure's order.", "Our list of phases has no other structure of this formula, so none was compared.", "Neptunium has no stable isotope, so this crystal is radioactive.", "Its gap is called direct or indirect in the zone of the magnetic cell, which is twice as large as the crystal's primitive cell and folds its bands.", "r²SCAN can choose the wrong magnetic order, or give one to a crystal that really has none."], "caution": "Some of these results are doubtful; see the notes after them.", "values": {"formation_energy_eV_per_atom": -1.284, "energy_above_hull_meV_per_atom": 58, "cohesive_energy_eV_per_atom": 4.04, "band_gap_eV": 0.28, "gap_is_direct": false, "least_direct_gap_eV": 0.38, "density_g_per_cm3": 7.93, "volume_Å3_per_atom": 15.7, "magnetic_order": "antiferromagnetic", "kind_of_order_is_decided_in_this_method": true, "net_moment_μB_per_formula_unit": 0.0, "formation_energy_with_spin_orbit_eV_per_atom": -1.317, "band_gap_with_spin_orbit_eV": 0.24, "dimensions_of_bonding": 3, "is_polar": false, "nearest_neighbours_Å": {"Np–O": 1.89, "Hg–O": 1.99, "Ag–O": 2.18}, "neighbours": {"Ag": "6 O (4 at 2.18 to 2.25 and 2 at 2.86 to 3.00 Å) [1 more O at 3.59 Å]", "Hg": "2 O at 1.99 Å (180° apart) [2 more O at 2.92 Å]", "Np": "6 O (2 at 1.89, 2 at 1.91 and 2 at 2.36 Å) [NpO₆ octahedron, uneven bonds]", "O1": "1 Hg at 1.99 Å, 2 Ag at 2.23 and 2.25 Å and 1 Np at 2.36 Å", "O2": "1 Np at 1.91 Å and 2 Ag at 2.22 and 2.86 Å", "O3": "1 Np at 1.89 Å and 2 Ag at 2.18 and 3.00 Å"}, "shortest_distances_of_other_pairs_Å": {"Ag–Hg": 3.49, "Ag–Np": 3.57, "Hg–Np": 3.59, "Ag–Ag": 3.59}, "lowest_mixture_of_other_formulas": [{"formula": "Ag2NpO4", "space_group": "C2/m", "share_of_atoms": 0.7, "formation_energy_eV_per_atom": -1.798, "structure_is_from": "Alexandria"}, {"formula": "HgO", "space_group": "Pnma", "share_of_atoms": 0.2, "formation_energy_eV_per_atom": -0.403, "structure_is_from": "the Materials Project"}, {"formula": "O2", "space_group": "C2/m", "share_of_atoms": 0.1, "formation_energy_eV_per_atom": -0.028, "structure_is_from": "the Materials Project"}], "energy_above_that_mixture_meV_per_atom": 58}, "structure": {"cell": {"a": 5.451, "b": 5.774, "c": 6.247, "alpha": 112.01, "beta": 111.75, "gamma": 100.57}, "sites": [["Ag", "2i", 0.2165, 0.8011, 0.5211], ["Hg", "1a", 0, 0, 0], ["Np", "1e", 0.5, 0.5, 0], ["O", "2i", 0.0898, 0.1016, 0.7591], ["O", "2i", 0.298, 0.6649, 0.8208], ["O", "2i", 0.3943, 0.6354, 0.2651]], "relaxed_in": "r²SCAN", "before_relaxation": {"source": "a calculated one from the Alexandria database", "space_group": "P-1", "cell": {"a": 5.615, "b": 5.822, "c": 6.279, "alpha": 110.5, "beta": 110.04, "gamma": 101.35}, "sites": [["Ag", "2i", 0.2047, 0.7962, 0.5106], ["Hg", "1a", 0, 0, 0], ["Np", "1e", 0.5, 0.5, 0], ["O", "2i", 0.1061, 0.1115, 0.7632], ["O", "2i", 0.3191, 0.6633, 0.8085], ["O", "2i", 0.3678, 0.6338, 0.2434]]}}, "notes_on_the_results": {"notes": ["Through its 6 O, Ag shares edges with 3 Ag and 2 Np, and corners with 2 Np. Through its 6 O, Np shares edges with 4 Ag, and corners with 4 Ag. That count leaves out Hg.", "The formation energy is relative to fcc Ag, solid Hg, α-Np and O₂ molecules.", "Spin–orbit coupling changes the gap by at most a third, and on average narrows the direct gaps by under a third of the least one, so the bands are taken not to be inverted by it.", "In r²SCAN, a gap as narrow as this crystal's is often half the real one, or less."]}, "run_times": {"relaxation_and_ground_state": ["The learned potential PET-OMat, first guess at the structure, which DFT may not use (10 atoms): 7 s on 4 vCPUs (AMD EPYC).", "r²SCAN single point, 2 runs (10 atoms): 19 s (150 k-points, light settings) and 76 s (4×4×4 k-mesh, spin-polarised) on 4 vCPUs (Intel Xeon).", "r²SCAN single point, 26 runs (spin-polarised): from 13 s (10 atoms, 150 k-points, light settings) to 3.0 min (20 atoms, 80 k-points, light settings) on 16 vCPUs (Intel Xeon), summing to 27 min.", "r²SCAN relaxation (10 atoms, 252 k-points, spin-polarised, 13 steps): 6.4 min on 16 vCPUs (Intel Xeon).", "r²SCAN single point with band energies, 3 runs (20 atoms, spin-polarised): from 34 s (48 k-points, bands at 15 k-points) to 2.8 min (320 k-points, bands at 235 k-points) on 16 vCPUs (Intel Xeon), summing to 5.7 min.", "r²SCAN+SOC single point with band energies, 2 runs (20 atoms, 48 k-points): 5.5 min (bands at 15 k-points) and 33 min (with a search for the band edges over many further k-points) on 16 vCPUs (Intel Xeon).", "Together these used 21 vCPU-hours."]}}